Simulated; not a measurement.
{"formula": "KDyGe2O6", "space_group": "C2/c", "property": "band gap", "method": {"name": "HSE06, without phonons or spin–orbit coupling", "program": "our DFT code", "known_error": "In our tests on crystals other than halides to which it gave 4 to 6 eV, HSE06 missed 14 measured band gaps by 0.4 eV on average, nearly always too narrow, and 28 edges of absorption by as much, either way."}, "notes": ["Real 4f levels can lie within the gap, and absorb light below it.", "The remaining notes are on the crystal's structure and ground state.", "Dy is calculated as trivalent, with its 4f electrons held in the core, so their moment and levels are left out. Its PAW file is pslibrary's, regenerated with an added f projector that was set by agreement with VASP."], "values": {"band_gap_eV": 5.44, "gap_type": "direct", "valence_top_at": "Γ", "conduction_bottom_at": "Γ", "least_direct_gap_eV": 5.44}, "structure": {"cell": {"a": 10.556, "b": 9.882, "c": 5.676, "beta": 103.88}, "sites": [["K", "4e", 0, 0.1806, 0.25], ["Dy", "4e", 0, 0.6094, 0.25], ["Ge", "8f", 0.2169, 0.0863, 0.7823], ["O", "8f", 0.1134, 0.4284, 0.1371], ["O", "8f", 0.1531, 0.0159, 0.0197], ["O", "8f", 0.1486, 0.2436, 0.7149]], "relaxed_in": "r²SCAN", "starting_structure": "a calculated one from the Open Quantum Materials Database"}, "ground_state": {"method": "r²SCAN", "program": "our DFT code", "energy_above_hull_meV_per_atom": 0, "band_gap_eV": 4.3, "magnetic_order_without_4f_moments": "none"}, "run_times": {"this_property": ["Our DFT code, HSE06 single point with band energies (20 atoms, 24 k-points, bands at 4 k-points): 58 s on 16 vCPUs (AMD EPYC)."]}}